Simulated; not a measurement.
{"formula": "La6CoIr2Pt", "space_group": "R3", "property": "electric field gradients and quadrupole couplings", "method": {"name": "r²SCAN", "program": "dft", "known_error": "These runs use's own PAW data, which differ from the ground state's."}, "notes": ["The gradients are for atoms at rest. Vzz is the tensor's principal value of largest size. A coupling is the size of eQVzz/h, for the isotope's tabulated quadrupole moment Q (Stone, IAEA, INDC(NDS)-0833, 2021). A site's number counts its element's sites in the structure's order.", "Spin–orbit coupling is left out, which can move the gradients at and beside Ir and Pt. In our tests it moved some heavy elements' by next to nothing, and Bi's in Bi₂Se₃ by over half.", "We haven't compared a gradient at Pt with measurement, so the known error doesn't cover it.", "The remaining notes are on the crystal's structure and ground state.", "r²SCAN puts the magnetic metals Cr, Fe and Co too low in energy beside many of their compounds, so one that has been made can seem unstable, most of all where that element is among its competing phases."], "caution": "Some of these results are doubtful; see the notes after them.", "structure": {"cell": {"a": 7.2, "c": 19.799}, "sites": [["La", "9b", 0.0054, 0.66, 0], ["La", "9b", 0.0109, 0.3395, 0.1628], ["Co", "3a", 0, 0, 0.4095], ["Ir", "3a", 0, 0, 0.2474], ["Ir", "3a", 0, 0, 0.7516], ["Pt", "3a", 0, 0, 0.9139]], "relaxed_in": "r²SCAN", "starting_structure": "a calculated one from the Alexandria database"}, "values": {"sites": {"La1": {"Vzz_1e21_V_per_m2": 8.78, "asymmetry": 1.0, "isotope": "139La", "quadrupole_coupling_size_MHz": 43.7, "highest_NQR_line_MHz": 8.36}, "La2": {"Vzz_1e21_V_per_m2": 7.77, "asymmetry": 0.5, "isotope": "139La", "quadrupole_coupling_size_MHz": 38.7, "highest_NQR_line_MHz": 8.07}, "Co": {"Vzz_1e21_V_per_m2": -1.47, "asymmetry": 0.0, "isotope": "59Co", "quadrupole_coupling_size_MHz": 15.0, "highest_NQR_line_MHz": 3.21}, "Ir1": {"Vzz_1e21_V_per_m2": -10.9, "asymmetry": 0.0, "Vzz_axis": "along c (towards a neighbouring Co)", "isotope": "191Ir", "quadrupole_coupling_size_MHz": 216, "highest_NQR_line_MHz": 108}, "Ir2": {"Vzz_1e21_V_per_m2": -11.6, "asymmetry": 0.0, "Vzz_axis": "along c (towards a neighbouring Pt)", "isotope": "191Ir", "quadrupole_coupling_size_MHz": 229, "highest_NQR_line_MHz": 115}, "Pt": {"Vzz_1e21_V_per_m2": -12.9, "asymmetry": 0.0}}}, "ground_state": {"method": "r²SCAN", "program": "dft", "energy_above_hull_meV_per_atom": 93, "magnetic_order": "none"}, "notes_on_the_results": {"notes": ["By Löwdin's projections in the DFT code, Ir1's d orbitals hold 8.13 electrons, and dxy + dx²−y² − (dxz + dyz)/2 − dz² is +0.06, with z along the axis of Vzz; Ir2's d orbitals hold 8.14 electrons, and dxy + dx²−y² − (dxz + dyz)/2 − dz² is +0.02, with z along the axis of Vzz. These counts move charge from anions to cations, so they compare only between sites with like neighbours, and to about 0.03 electron. A positive imbalance makes Vzz more positive, but uneven p orbitals, which aren't counted, often outweigh it.", "The gradient at Pt is what is left of large parts that cancel.", "The gradient at Ir1 and Ir2 is less sure than the known error says.", "At La1, La2, Co and Pt, a coarser mesh of k-points may change the gradient by up to a quarter, or by 0.04 × 10²¹ V/m² where it is small.", "Where the asymmetry is near 1, Vzz's sign and axis say little."]}, "run_times": {"this_property": ["r²SCAN single point with electric field gradients (10 atoms, 12×12×12 k-mesh): 2.8 min on 16 vCPUs (Intel Xeon).", "r²SCAN single point with electric field gradients on a coarser k-mesh as a check (10 atoms, 9×9×9 k-mesh): 4.9 min on 4 vCPUs (Intel Xeon).", "r²SCAN single point (10 atoms, 7×7×7 k-mesh): 25 s on 16 vCPUs (AMD EPYC).", "Together these used 71 vCPU-minutes."]}}